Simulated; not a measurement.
{"formula": "HfZr2B6", "space_group": "P6/mmm", "property": "Bader charges", "method": {"name": "r²SCAN, with Bader's analysis of the density", "program": "our DFT code", "known_error": "In our tests on over 100 crystals, our DFT code's and VASP's mean charges of an element differed by 0.01 e in the median, and by about 0.3 e at most, in perchlorates, where our DFT code's match a calculation with all the electrons."}, "notes": ["A Bader charge is not an oxidation state: in a salt it's usually smaller, and in an alloy it also counts how the atoms share the space.", "Our own script averages the atoms' charges, and gives any maximum of the density on a bond between two like atoms of a non-metal or metalloid to those atoms.", "Electrons between the atoms, as in an electride, count as an atom's unless the density has a maximum there.", "The values leave out spin–orbit coupling."], "structure": {"cell": {"a": 5.469, "c": 3.527}, "sites": [["Hf", "1a", 0, 0, 0], ["Zr", "2c", "1/3", "2/3", 0], ["B", "6k", 0.332, 0, 0.5]], "relaxed_in": "r²SCAN", "starting_structure": "a calculated one from the Alexandria database"}, "values": {"mean_charges_e": {"Hf": 1.68, "Zr": 1.64, "B": -0.83}, "mean_basin_volumes_Å3": {"Hf": 11.8, "Zr": 11.7, "B": 9.4}}, "ground_state": {"method": "r²SCAN", "program": "our DFT code", "energy_above_hull_meV_per_atom": 1, "magnetic_order": "none"}, "run_times": {"this_property": ["Our DFT code, r²SCAN single point with Bader charges (9 atoms, 1,134 k-points): 19 s on 4 vCPUs (AMD EPYC)."]}}